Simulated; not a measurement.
{"formula": "AuP2", "space_group": "Cmmm", "property": "relaxed structure and formation energy", "method": {"name": "r²SCAN", "program": "our DFT code", "known_error": "On compounds other than oxides and halides in our tests, it missed measured formation enthalpies by 0.06 eV per atom and volumes by 1.6% on average. Its competing phases and elements may have used any of our builds. Put on one zero, their energies agreed within 0.13 meV per atom in nine of ten, but about one magnetic run in fifty ended in another state."}, "notes": ["A learned potential took the relaxation's first steps, and DFT finished it. No distortion of lower symmetry was looked for, except any that an order of spins or orbitals brings, so the crystal may be unstable against one.", "The values with spin–orbit coupling rest on a further run, with no atom moved. All the others leave it out. In our tests on six compounds, our DFT code and VASP differed by 0.01 eV per atom on average in the coupling's effect on the formation energy.", "The hull is built from a list of measured and predicted phases of these elements, in the same method. Most of those were relaxed by a learned potential and then loosely by DFT, which in a few left the potential's cell as it was.", "In our tests the cohesive energies of 22 transition metals missed by 0.4 eV per atom on average, and a compound carries its elements' errors in proportion.", "The states at the Fermi level are averaged over about 0.1 eV.", "The formation energy is relative to fcc Au and black P (measured enthalpies usually start from red P or else from white P, which lies higher)."], "values": {"formation_energy_eV_per_atom": -0.084, "energy_above_hull_meV_per_atom": 56, "cohesive_energy_eV_per_atom": 3.48, "band_gap_eV": 0.0, "states_at_fermi_level_per_eV_per_atom": 0.39, "unenhanced_sommerfeld_coefficient_mJ_per_K2_per_mol_of_atoms": 0.91, "density_g_per_cm3": 7.5, "volume_Å3_per_atom": 19.1, "magnetic_order": "none", "formation_energy_with_spin_orbit_eV_per_atom": -0.094, "band_gap_with_spin_orbit_eV": 0.0, "states_at_fermi_level_with_spin_orbit_per_eV_per_atom": 0.4, "dimensions_of_bonding": 3, "is_polar": false, "nearest_neighbours_Å": {"P–P": 2.19, "Au–P": 2.47}, "neighbours": {"Au": "4 P at 2.47 Å [AuP₄ square, angles 78 to 102°]", "P": "2 P at 2.19 Å (96° apart) and 2 Au at 2.47 Å"}, "shortest_distances_of_other_pairs_Å": {"Au–Au": 3.25}, "lowest_mixture_of_other_formulas": [{"formula": "Au2P3", "space_group": "C2/m", "share_of_atoms": 0.784, "formation_energy_eV_per_atom": -0.166, "structure_is_from": "the Materials Project"}, {"formula": "AuP10", "space_group": "P-1", "share_of_atoms": 0.216, "formation_energy_eV_per_atom": -0.045, "structure_is_by_analogy": true}], "energy_above_that_mixture_meV_per_atom": 56}, "structure": {"cell": {"a": 3.252, "b": 9.172, "c": 3.843}, "sites": [["Au", "2a", 0, 0, 0], ["P", "4j", 0, 0.1701, 0.5]], "relaxed_in": "r²SCAN", "before_relaxation": {"source": "a calculated one from the Alexandria database", "space_group": "Cmmm", "cell": {"a": 3.26, "b": 9.232, "c": 3.896}, "sites": [["Au", "2a", 0, 0, 0], ["P", "4j", 0, 0.1698, 0.5]]}}, "notes_on_the_results": {"notes": ["Through its 4 P, Au shares edges with 2 Au.", "Another structure of this formula, one built by analogy with a form of AgP₂, in space group P2_1/c, lies 24 meV per atom above the crystal.", "The relaxed crystal is itself among the listed phases, one from Alexandria.", "No lower state came from starting with parallel spins."]}, "run_times": {"relaxation_and_ground_state": ["The learned potential PET-MAD, first guess at the structure, which DFT may not use (3 atoms): 10 s on 4 vCPUs (AMD EPYC).", "Our DFT code, r²SCAN single point, 4 runs (3 atoms): from 5 s (160 k-points, spin-polarised) to 10 s (576 k-points, spin-polarised, light settings) on 4 vCPUs (AMD EPYC), summing to 29 s.", "Our DFT code, r²SCAN relaxation (3 atoms, 672 k-points, 6 steps): 11 s on 4 vCPUs (AMD EPYC).", "Our DFT code, r²SCAN relaxation (3 atoms, 3,600 k-points, 5 steps): 11 s on 16 vCPUs (AMD EPYC).", "Our DFT code, r²SCAN single point with band energies (3 atoms, 756 k-points, bands at 576 k-points): 10 s on 4 vCPUs (AMD EPYC).", "Our DFT code, r²SCAN single point with density of states (3 atoms, 3,072 k-points): 19 s on 4 vCPUs (AMD EPYC).", "Our DFT code, r²SCAN+SOC single point with density of states (3 atoms, 3,072 k-points): 16 s on 16 vCPUs (AMD EPYC).", "Together these used 12 vCPU-minutes."]}}